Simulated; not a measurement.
{"formula": "Rb3CoF6", "space_group": "P-1", "property": "relaxed structure and formation energy", "method": {"name": "r²SCAN+U (U = 2.3 eV on Co)", "program": "dft", "known_error": "On oxides and halides with a U in our tests, it missed measured formation enthalpies by 0.03 eV per atom and volumes by 1% on average. Its competing phases and elements may have used any of our builds. Put on one zero, their energies agreed within 0.13 meV per atom in nine of ten, but about one magnetic run in fifty ended in another state."}, "notes": ["The hull is built from a list of measured and predicted phases of these elements, in the same method. Most of those were relaxed by a learned potential and then loosely by DFT, which in a few left the potential's cell as it was.", "The energies of the metals with a U, and of O₂, F₂ and Cl₂, each have a shift that is fitted to measured formation enthalpies.", "In our tests on fluorides of Cr and Co, the method favoured the metal's higher valence by about 0.2 eV per metal atom, which bears on the energy above the hull.", "A label such as Rb1 counts that element's sites, in the structure's order.", "The formation energy is relative to bcc Rb, Co's fitted energy and F₂'s fitted energy.", "Its gap is called direct or indirect in the zone of the magnetic cell, which is twice as large as the crystal's primitive cell and folds its bands.", "In our tests on five chlorides and bromides, the gap in r²SCAN with a U was up to 1.5 eV too narrow. We have tested no fluoride, whose gap may be several eV too narrow.", "r²SCAN+U can choose the wrong magnetic order, or give one to a crystal that really has none.", "With a U, an order of the d orbitals can distort a crystal far more than it really does."], "caution": "Some of these results are doubtful; see the notes after them.", "structure": {"cell": {"a": 6.127, "b": 6.235, "c": 6.47, "alpha": 61.33, "beta": 62.3, "gamma": 61.89}, "sites": [["Rb", "1a", 0, 0, 0], ["Rb", "2i", 0.2556, 0.2384, 0.2648], ["Co", "1h", 0.5, 0.5, 0.5], ["F", "2i", 0.2246, 0.3601, 0.6515], ["F", "2i", 0.2831, 0.7595, 0.6639], ["F", "2i", 0.3791, 0.7339, 0.2169]], "relaxed_in": "r²SCAN+U (U = 2.3 eV on Co)", "before_relaxation": {"source": "a calculated one from the Materials Cloud three-dimensional crystals database, as copied in the data set Massive Atomic Diversity", "space_group": "Fm-3m", "cell": {"a": 9.022}, "sites": [["Rb", "4a", 0, 0, 0], ["Rb", "8c", 0.25, 0.25, 0.25], ["Co", "4b", 0.5, 0.5, 0.5], ["F", "24e", 0.2873, 0, 0]]}}, "values": {"formation_energy_eV_per_atom": -2.726, "energy_above_hull_meV_per_atom": 0, "band_gap_eV": 2.63, "gap_is_direct": true, "least_direct_gap_eV": 2.63, "density_g_per_cm3": 3.92, "volume_Å3_per_atom": 18.2, "magnetic_order": "antiferromagnetic", "kind_of_order_is_decided_in_this_method": false, "net_moment_μB_per_formula_unit": 0.0, "dimensions_of_bonding": 3, "is_polar": false, "nearest_neighbours_Å": {"Co–F": 1.9, "Rb–F": 2.68}, "neighbours": {"Rb1": "6 F (4 at 2.68 and 2 at 2.70 Å) [RbF₆ octahedron, angles 83 to 97°]", "Rb2": "8 F at 2.84 to 3.36 Å [2 more F at 3.58 to 3.67 Å]", "Co": "6 F (2 at 1.90, 2 at 1.93 and 2 at 1.95 Å) [CoF₆ octahedron]", "F1": "1 Co at 1.90 Å and 3 Rb (1 at 2.68, 1 at 2.84 and 1 at 2.85 Å)", "F2": "1 Co at 1.95 Å and 4 Rb at 2.68 to 3.11 Å", "F3": "1 Co at 1.93 Å and 4 Rb at 2.70 to 3.36 Å"}, "shortest_distances_of_other_pairs_Å": {"Rb–Co": 3.74, "Rb–Rb": 3.84}, "lowest_mixture_of_other_formulas": [{"formula": "Rb2CoF5", "space_group": "P4/mmm", "share_of_atoms": 0.8, "formation_energy_eV_per_atom": -2.669, "structure_is_by_analogy": true}, {"formula": "RbF", "space_group": "Fm-3m", "share_of_atoms": 0.2, "formation_energy_eV_per_atom": -2.881, "structure_is_from": "the Materials Project"}], "energy_above_that_mixture_meV_per_atom": -14}, "notes_on_the_results": {"notes": ["A learned potential took the first steps in at least one of the crystal's relaxations, and DFT finished the one that gave this structure. The crystal may be unstable against a distortion of lower symmetry.", "The lowest orders that were compared lie within 1 meV per magnetic atom of each other, so in this method the crystal would order only below about 10 K, if at all, unless other pairs of spins couple more strongly.", "The starting structure has space group Fm-3m with 10 atoms in the primitive cell.", "Another structure of this formula, one from the Materials Project in space group Immm, lies 15 meV per atom above the crystal.", "The magnetic order is undecided, since the lowest states are too close to rank with confidence.", "The gap depends on the order: in r²SCAN+U and on the same k-points, another state, with a net moment of 4.0 μB per formula unit, has a gap that is 0.07 eV narrower.", "Occupations of the d shells' natural orbitals, out of 1 for each spin, with U = 2.3 eV on Co: Co, majority 1.00 × 3, 0.99 × 2 and minority 1.00, 0.28, 0.23, 0.10 × 2.", "The electrons with a U may settle in several states, and this is the lowest that a search found in this cell. The orbitals with a U have less symmetry than the starting structure, and the atoms were free to follow.", "The search for the ground state also went on from the structure and moments of another calculation of this crystal, which had ended lower than its usual starts, and whose times aren't counted here. That calculation began from its own structure, in space group P-1, which may have been a measured one."]}, "run_times": {"relaxation_and_ground_state": ["r²SCAN+U single point, 2 runs (10 atoms, 4×4×4 k-mesh, spin-polarised): 11 to 12 s each on 4 vCPUs (AMD EPYC).", "r²SCAN+U search for the lowest filling of the orbitals, 4 runs (spin-polarised, light settings): from 55 s to 2.8 min (both of those: 10 atoms, 16 k-points) on 4 vCPUs (AMD EPYC), summing to 8.4 min.", "r²SCAN+U search for the lowest filling of the orbitals (20 atoms, 12 k-points, spin-polarised, light settings): 96 s on 16 vCPUs (Intel Xeon).", "r²SCAN+U single point, 33 runs: from 7 s (10 atoms, 36 k-points, light settings) to 33 s (20 atoms, 30 k-points, spin-polarised) on 4 vCPUs, summing to 8.8 min.", "r²SCAN+U single point, 45 runs (spin-polarised): from 5 s (10 atoms, 36 k-points, light settings) to 66 s (20 atoms, 108 k-points) on 16 vCPUs, summing to 12 min.", "r²SCAN+U relaxation, 8 runs (10 atoms): from 10 s (4×4×4 k-mesh, 5 steps) to 38 s (6×6×6 k-mesh, 2 steps) on 4 vCPUs, summing to 3.5 min.", "r²SCAN+U relaxation, 12 runs (spin-polarised): from 7 s (10 atoms, 48 k-points, 2 steps) to 3.4 min (20 atoms, 108 k-points, 16 steps) on 16 vCPUs, summing to 7.3 min.", "r²SCAN+U single point with band energies, 2 runs (20 atoms, 108 k-points, spin-polarised): 31 s (bands at 53 k-points) and 61 s (bands at 134 k-points) on 16 vCPUs (Intel Xeon).", "Together these used 7.5 vCPU-hours."]}}